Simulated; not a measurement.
{"formula": "Pd5B", "space_group": "Cm", "property": "electric field gradients and quadrupole couplings", "method": {"name": "r²SCAN", "program": "our DFT code", "known_error": "In our tests on 74 crystals, 83 quadrupole couplings of various elements lay typically 10% from the measured ones, and within 25% four times in five, though small ones can be far off."}, "notes": ["The gradients are for atoms at rest. Vzz is the tensor's principal value of largest size. A coupling is the size of eQVzz/h, for the isotope's tabulated quadrupole moment Q (Stone, IAEA, INDC(NDS)-0833, 2021). A site's number counts its element's sites in the structure's order."], "caution": "Some of these results are doubtful; see the notes after them.", "values": {"sites": {"Pd1": {"Vzz_1e21_V_per_m2": -2.59, "asymmetry": 0.26, "isotope": "105Pd", "quadrupole_coupling_size_MHz": 41.4, "highest_NQR_line_MHz": 12.2}, "Pd2": {"Vzz_1e21_V_per_m2": 2.17, "asymmetry": 0.8, "isotope": "105Pd", "quadrupole_coupling_size_MHz": 34.6, "highest_NQR_line_MHz": 9.45}, "Pd3": {"Vzz_1e21_V_per_m2": -3.2, "asymmetry": 0.63, "isotope": "105Pd", "quadrupole_coupling_size_MHz": 51.1, "highest_NQR_line_MHz": 14.4}, "Pd4": {"Vzz_1e21_V_per_m2": 1.84, "asymmetry": 0.77, "isotope": "105Pd", "quadrupole_coupling_size_MHz": 29.4, "highest_NQR_line_MHz": 8.08}, "Pd5": {"Vzz_1e21_V_per_m2": -0.92, "asymmetry": 0.53, "isotope": "105Pd", "quadrupole_coupling_size_MHz": 14.8, "highest_NQR_line_MHz": 4.22}, "B": {"Vzz_1e21_V_per_m2": -0.23, "asymmetry": 0.38, "Vzz_axis": "along b", "isotope": "11B", "quadrupole_coupling_size_MHz": 0.224, "highest_NQR_line_MHz": 0.114}}}, "structure": {"cell": {"a": 9.134, "b": 2.781, "c": 6.685, "beta": 104.46}, "sites": [["Pd", "2a", 0, 0, 0], ["Pd", "2a", 0.0834, 0, 0.4338], ["Pd", "2a", 0.3056, 0, 0.2043], ["Pd", "2a", 0.3909, 0, 0.6295], ["Pd", "2a", 0.6965, 0, 0.811], ["B", "2a", 0.6305, 0, 0.2151]], "relaxed_in": "r²SCAN", "starting_structure": "a calculated one from the Alexandria database"}, "ground_state": {"method": "r²SCAN", "program": "our DFT code", "energy_above_hull_meV_per_atom": 78, "magnetic_order": "none"}, "notes_on_the_results": {"notes": ["By Löwdin's projections, B's p orbital along the axis of Vzz holds 0.78 electrons, and the two across it 0.78 each on average. These counts move charge from anions to cations, so they compare only between sites with like neighbours, and to about 0.03 electron. In our tests an imbalance of under 0.2 electron followed the gradient poorly.", "The gradient at Pd1, Pd2, Pd3, Pd4 and Pd5 is what is left of large parts that cancel. In our repeats of gradients over 0.3 × 10²¹ V/m² that passed our other checks, our DFT code's and VASP's sizes differed by over a quarter at 3 of 36 sites of Pd and 12 of 55 of Pt.", "At Pd1, Pd2, Pd3, Pd4 and Pd5, a coarser mesh of k-points may change the gradient by up to a quarter, or by 0.04 × 10²¹ V/m² where it is small.", "Where the asymmetry is near 1, Vzz's sign and axis say little.", "The remaining notes are on the crystal's structure and ground state.", "The crystal lies 78 meV per atom above another structure of this formula, one from the Materials Project in space group P2_1/c."]}, "run_times": {"this_property": ["Our DFT code, r²SCAN single point with electric field gradients, 2 runs (6 atoms): 25 s (2,450 k-points) and 44 s (5,400 k-points) on 16 vCPUs (AMD EPYC).", "Our DFT code, r²SCAN single point (6 atoms, 1,152 k-points): 66 s on 4 vCPUs (AMD EPYC).", "Together these used 23 vCPU-minutes."]}}